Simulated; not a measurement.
{"formula": "C16H13N3S", "space_group": "P-1", "property": "electric field gradients and quadrupole couplings", "method": {"name": "r²SCAN+rVV10", "program": "dft", "known_error": "In our tests on 74 crystals, 83 quadrupole couplings of various elements lay typically 10% from the measured ones, and within 25% four times in five, though small ones can be far off."}, "notes": ["The gradients are for atoms at rest. Vzz is the tensor's principal value of largest size. A coupling is the size of eQVzz/h, for the isotope's tabulated quadrupole moment Q (Stone, IAEA, INDC(NDS)-0833, 2021). A site's number counts its element's sites in the structure's order.", "Our tests had no ²H, and no ¹⁴N in a molecule. Where water or a CH₃, NH₃ or NH₄ group turns, a measured coupling is an average, and can be far smaller.", "The remaining notes are on the crystal's structure and ground state.", "In a crystal of molecules, the gap in r²SCAN+rVV10 was typically 35 to 45% narrower than by G₀W₀ in our tests."], "values": {"sites": {"C1": {"Vzz_1e21_V_per_m2": 1.45, "asymmetry": 0.21}, "C2": {"Vzz_1e21_V_per_m2": 1.58, "asymmetry": 0.05}, "C3": {"Vzz_1e21_V_per_m2": -3.65, "asymmetry": 0.03}, "C4": {"Vzz_1e21_V_per_m2": 2.9, "asymmetry": 0.24}, "C5": {"Vzz_1e21_V_per_m2": -2.32, "asymmetry": 0.75}, "C6": {"Vzz_1e21_V_per_m2": 2.75, "asymmetry": 0.61}, "C7": {"Vzz_1e21_V_per_m2": 1.07, "asymmetry": 0.56}, "C8": {"Vzz_1e21_V_per_m2": 1.38, "asymmetry": 0.44}, "C9": {"Vzz_1e21_V_per_m2": 2.23, "asymmetry": 0.65}, "C10": {"Vzz_1e21_V_per_m2": 3.06, "asymmetry": 0.03}, "C11": {"Vzz_1e21_V_per_m2": 2.82, "asymmetry": 0.16}, "C12": {"Vzz_1e21_V_per_m2": -3.59, "asymmetry": 0.06}, "C13": {"Vzz_1e21_V_per_m2": 2.96, "asymmetry": 0.19}, "C14": {"Vzz_1e21_V_per_m2": 2.98, "asymmetry": 0.12}, "C15": {"Vzz_1e21_V_per_m2": 3.07, "asymmetry": 0.17}, "C16": {"Vzz_1e21_V_per_m2": 3.17, "asymmetry": 0.01}, "H1": {"Vzz_1e21_V_per_m2": 2.76, "asymmetry": 0.02, "isotope": "2H", "quadrupole_coupling_size_MHz": 0.191, "highest_NQR_line_MHz": 0.144}, "H2": {"Vzz_1e21_V_per_m2": 2.75, "asymmetry": 0.03, "isotope": "2H", "quadrupole_coupling_size_MHz": 0.19, "highest_NQR_line_MHz": 0.144}, "H3": {"Vzz_1e21_V_per_m2": 3.34, "asymmetry": 0.19, "isotope": "2H", "quadrupole_coupling_size_MHz": 0.231, "highest_NQR_line_MHz": 0.184}, "H4": {"Vzz_1e21_V_per_m2": 2.84, "asymmetry": 0.03, "isotope": "2H", "quadrupole_coupling_size_MHz": 0.196, "highest_NQR_line_MHz": 0.149}, "H5": {"Vzz_1e21_V_per_m2": 2.89, "asymmetry": 0.06, "isotope": "2H", "quadrupole_coupling_size_MHz": 0.2, "highest_NQR_line_MHz": 0.153}, "H6": {"Vzz_1e21_V_per_m2": 2.81, "asymmetry": 0.04, "isotope": "2H", "quadrupole_coupling_size_MHz": 0.194, "highest_NQR_line_MHz": 0.148}, "H7": {"Vzz_1e21_V_per_m2": 3.26, "asymmetry": 0.19, "isotope": "2H", "quadrupole_coupling_size_MHz": 0.225, "highest_NQR_line_MHz": 0.179}, "H8": {"Vzz_1e21_V_per_m2": 2.79, "asymmetry": 0.03, "isotope": "2H", "quadrupole_coupling_size_MHz": 0.193, "highest_NQR_line_MHz": 0.146}, "H9": {"Vzz_1e21_V_per_m2": 2.76, "asymmetry": 0.04, "isotope": "2H", "quadrupole_coupling_size_MHz": 0.191, "highest_NQR_line_MHz": 0.145}, "H10": {"Vzz_1e21_V_per_m2": 2.88, "asymmetry": 0.05, "isotope": "2H", "quadrupole_coupling_size_MHz": 0.199, "highest_NQR_line_MHz": 0.152}, "H11": {"Vzz_1e21_V_per_m2": 2.87, "asymmetry": 0.07, "isotope": "2H", "quadrupole_coupling_size_MHz": 0.198, "highest_NQR_line_MHz": 0.152}, "H12": {"Vzz_1e21_V_per_m2": 2.88, "asymmetry": 0.05, "isotope": "2H", "quadrupole_coupling_size_MHz": 0.199, "highest_NQR_line_MHz": 0.152}, "H13": {"Vzz_1e21_V_per_m2": 2.91, "asymmetry": 0.06, "isotope": "2H", "quadrupole_coupling_size_MHz": 0.201, "highest_NQR_line_MHz": 0.154}, "N1": {"Vzz_1e21_V_per_m2": -7.38, "asymmetry": 0.3, "Vzz_axis": "towards a neighbouring C", "isotope": "14N", "quadrupole_coupling_size_MHz": 3.65, "highest_NQR_line_MHz": 3.01}, "N2": {"Vzz_1e21_V_per_m2": -7.41, "asymmetry": 0.39, "Vzz_axis": "at 89° to the line to its nearest atom, an H", "isotope": "14N", "quadrupole_coupling_size_MHz": 3.66, "highest_NQR_line_MHz": 3.11}, "N3": {"Vzz_1e21_V_per_m2": -7.47, "asymmetry": 0.22, "Vzz_axis": "towards a neighbouring C", "isotope": "14N", "quadrupole_coupling_size_MHz": 3.69, "highest_NQR_line_MHz": 2.97}, "S": {"Vzz_1e21_V_per_m2": -25.0, "asymmetry": 0.7, "isotope": "33S", "quadrupole_coupling_size_MHz": 42.0, "highest_NQR_line_MHz": 22.7}}}, "structure": {"cell": {"a": 8.438, "b": 8.98, "c": 10.701, "alpha": 60.58, "beta": 67.41, "gamma": 82.88}, "sites": [["C", "2i", 0.0231, 0.3305, 0.3328], ["C", "2i", 0.0404, 0.1974, 0.5886], ["C", "2i", 0.0681, 0.4692, 0.1807], ["C", "2i", 0.1073, 0.3156, 0.4295], ["C", "2i", 0.1149, 0.8997, 0.352], ["C", "2i", 0.1239, 0.7791, 0.6117], ["C", "2i", 0.1345, 0.1666, 0.692], ["C", "2i", 0.1934, 0.8913, 0.4496], ["C", "2i", 0.2682, 0.4252, 0.3572], ["C", "2i", 0.2438, 0.9189, 0.0594], ["C", "2i", 0.2953, 0.5194, 0.4203], ["C", "2i", 0.3537, 0.9825, 0.3877], ["C", "2i", 0.3982, 0.4347, 0.2232], ["C", "2i", 0.4486, 0.6192, 0.3522], ["C", "2i", 0.4224, 0.3745, 0.7793], ["C", "2i", 0.4485, 0.4664, 0.844], ["H", "2i", 0.0951, 0.2471, 0.7476], ["H", "2i", 0.1085, 0.033, 0.7832], ["H", "2i", 0.1446, 0.6942, 0.8213], ["H", "2i", 0.1303, 0.9137, 0.0365], ["H", "2i", 0.1958, 0.5149, 0.5231], ["H", "2i", 0.2729, 0.1918, 0.6271], ["H", "2i", 0.3073, 0.8429, 0.6651], ["H", "2i", 0.2739, 0.7899, 0.129], ["H", "2i", 0.3538, 0.9817, 0.9505], ["H", "2i", 0.3005, 0.3009, 0.8303], ["H", "2i", 0.3818, 0.3587, 0.1751], ["H", "2i", 0.3471, 0.4648, 0.9445], ["H", "2i", 0.4683, 0.6894, 0.4039], ["N", "2i", 0.0908, 0.5842, 0.0583], ["N", "2i", 0.1981, 0.77, 0.705], ["N", "2i", 0.4876, 0.0478, 0.3467], ["S", "2i", 0.2203, 0.0458, 0.1543]], "relaxed_in": "r²SCAN+rVV10", "starting_structure": "a measured one from the Crystallography Open Database"}, "ground_state": {"method": "r²SCAN+rVV10", "program": "dft", "energy_above_hull_meV_per_atom": 222, "magnetic_order": "none"}, "notes_on_the_results": {"notes": ["By Löwdin's projections, N1's p orbital along the axis of Vzz holds 1.48 electrons, and the two across it 1.13 each on average; N2's p orbital along the axis of Vzz holds 1.65 electrons, and the two across it 1.29 each on average; N3's p orbital along the axis of Vzz holds 1.48 electrons, and the two across it 1.12 each on average. These counts move charge from anions to cations, so they compare only between sites with like neighbours, and to about 0.03 electron. In our tests such counts followed large changes of a gradient, but not always those of about 10%.", "The remaining notes are on the crystal's structure and ground state.", "Its volume ends 6% smaller than in the measured structure from which it began. The calculation leaves out thermal and zero-point expansion."]}, "run_times": {"this_property": ["r²SCAN+rVV10 single point with electric field gradients (66 atoms, 80 k-points): 27 s on 16 vCPUs (AMD EPYC).", "r²SCAN+rVV10 single point (66 atoms, 80 k-points): 49 s on 16 vCPUs (AMD EPYC).", "Together these used 20 vCPU-minutes."]}}